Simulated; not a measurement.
{"formula": "LiRhF6", "space_group": "R-3", "property": "relaxed structure and formation energy", "method": {"name": "r²SCAN", "program": "dft", "known_error": "On oxides and halides in our tests, it missed measured formation enthalpies by 0.07 eV per atom and volumes by 1% on average. Its competing phases and elements may have used any of our builds. Put on one zero, their energies agreed within 0.13 meV per atom in nine of ten, but about one magnetic run in fifty ended in another state."}, "notes": ["A learned potential took the relaxation's first steps, and DFT finished it. No distortion of lower symmetry was looked for, except any that an order of spins or orbitals brings, so the crystal may be unstable against one.", "The hull is built from a list of measured and predicted phases of these elements, in the same method. Most of those were relaxed by a learned potential and then loosely by DFT, which in a few left the potential's cell as it was.", "In our tests the cohesive energies of 22 transition metals missed by 0.4 eV per atom on average, and a compound carries its elements' errors in proportion.", "The formation energy is relative to bcc Li, fcc Rh and F₂ molecules.", "Our list of phases has no other structure of this formula, so none was compared.", "Its gap is called direct or indirect in the zone of the magnetic cell, which is twice as large as the crystal's primitive cell and folds its bands.", "The calculation leaves out spin–orbit coupling, which is strong on Rh, and can change or remove the moments, and with them the order and any gap.", "r²SCAN can choose the wrong magnetic order, or give one to a crystal that really has none."], "caution": "Some of these results are doubtful; see the notes after them.", "structure": {"cell": {"a": 4.96, "c": 13.51}, "sites": [["Li", "3a", 0, 0, 0], ["Rh", "3b", 0, 0, 0.5], ["F", "18f", 0.0154, 0.3741, 0.2472]], "relaxed_in": "r²SCAN", "before_relaxation": {"source": "a measured one from the Crystallography Open Database", "space_group": "R-3", "cell": {"a": 5.02, "c": 13.559}, "sites": [["Li", "3a", 0, 0, 0], ["Rh", "3b", 0, 0, 0.5], ["F", "18f", 0.0186, 0.3823, 0.2462]]}}, "values": {"formation_energy_eV_per_atom": -2.014, "energy_above_hull_meV_per_atom": 0, "cohesive_energy_eV_per_atom": 3.55, "band_gap_eV": 0.32, "gap_is_direct": false, "least_direct_gap_eV": 0.37, "density_g_per_cm3": 3.87, "volume_Å3_per_atom": 11.99, "magnetic_order": "antiferromagnetic", "kind_of_order_is_decided_in_this_method": true, "net_moment_μB_per_formula_unit": 0.0, "dimensions_of_bonding": 3, "is_polar": false, "nearest_neighbours_Å": {"Rh–F": 1.87, "Li–F": 2.01}, "neighbours": {"Li": "6 F at 2.01 Å [LiF₆ octahedron]", "Rh": "6 F at 1.87 Å [RhF₆ octahedron]", "F": "1 Rh at 1.87 Å and 1 Li at 2.01 Å"}, "shortest_distances_of_other_pairs_Å": {"Li–Rh": 3.64}, "lowest_mixture_of_other_formulas": [{"formula": "Li2RhF6", "space_group": "P4_2/mnm", "share_of_atoms": 0.562, "formation_energy_eV_per_atom": -2.425, "structure_is_from": "the Materials Project"}, {"formula": "RhF6", "space_group": "Pnma", "share_of_atoms": 0.438, "formation_energy_eV_per_atom": -1.424, "structure_is_from": "the Materials Project"}], "energy_above_that_mixture_meV_per_atom": -27}, "measured": ["Measured at an unlisted temperature: a = 5.020 Å and c = 13.559 Å (Fitz et al., Zeitschrift für anorganische und allgemeine Chemie 628, 133, 2002; COD 1531406). The relaxed volume is 2.7% smaller. In the measured cell, the relaxed fractional coordinates put every atom within 0.04 Å of its measured place.", "Measured: volume 12.33 Å³/atom (diffraction)."], "notes_on_the_results": {"notes": ["Through its 6 F, Li shares corners with 6 Rh. Through its 6 F, Rh shares corners with 6 Li.", "The relaxed crystal is itself among the listed phases, one from the Materials Project, and the Materials Project or the COD lists a sample in its space group.", "In its magnetic order, a distortion strains the crystal by up to 0.8% and shifts atoms by up to 0.02 Å, which is averaged out in the structure that is given.", "Without a U, the gap in r²SCAN of a compound with moments on an open d shell can be several times too narrow."]}, "run_times": {"relaxation_and_ground_state": ["r²SCAN single point, 7 runs (8 atoms): from 4 s (100 k-points, spin-polarised) to 11 s (8×8×8 k-mesh, spin-polarised, light settings) on 4 vCPUs (AMD EPYC), summing to 50 s.", "r²SCAN single point, 13 runs (spin-polarised): from 5 s (8 atoms, 6×6×6 k-mesh, light settings) to 48 s (32 atoms, 128 k-points, light settings) on 16 vCPUs, summing to 4.7 min.", "r²SCAN relaxation, 6 runs (spin-polarised): from 9 s (8 atoms, 432 k-points, 6 steps) to 88 s (16 atoms, 256 k-points, 11 steps) on 16 vCPUs (AMD EPYC), summing to 3.3 min.", "r²SCAN single point with band energies, 2 runs (16 atoms, 256 k-points, spin-polarised): 19 s (bands at 52 k-points) and 31 s (bands at 335 k-points) on 16 vCPUs (AMD EPYC).", "Together these used 2.4 vCPU-hours."]}}